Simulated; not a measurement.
{"formula": "Sc2CoSb", "space_group": "P2_1/m", "property": "Mössbauer parameters", "of": {"nucleus": "121Sb"}, "method": {"name": "r²SCAN", "program": "dft", "known_error": "These runs use the DFT code's usual PAW data, as the ground state did."}, "notes": ["The parameters are for atoms at rest. Velocities are for the γ ray of 37.13 keV. The coupling is eQVzz, for the ground level's tabulated quadrupole moment Q of −543 mb (Stone, IAEA, INDC(NDS)-0833, 2021).", "The hyperfine field rests on the calculated magnetic order, leaves out its orbital and dipolar parts, and isn't given as a value. At Sb in Pd₂MnSb it was 15% too large (Phys. Rev. C 13, OSTI 7362589).", "Spin–orbit coupling is left out, which can move the gradients at and beside Sb. In our tests it moved some heavy elements' by next to nothing, and Bi's in Bi₂Se₃ by over half.", "The gradients are those of the magnetic state, whose order, uneven filling of the orbitals or slight distortion can give a site a gradient or an asymmetry that the structure's symmetry forbids.", "The remaining notes are on the crystal's structure and ground state.", "r²SCAN puts the magnetic metals Cr, Fe and Co too low in energy beside many of their compounds, so one that has been made can seem unstable, most of all where that element is among its competing phases.", "r²SCAN can give a metal moments that are too large, or that the real one lacks, and can choose the wrong order."], "caution": "The crystal's structure or ground state is in some doubt; see the notes after the results.", "values": {"sites": {"Sb": {"isomer_shift_mm_per_s": 1.77, "quadrupole_coupling_mm_per_s": -3.98, "Vzz_1e21_V_per_m2": 9.09, "asymmetry": 0.23, "Vzz_axis": "at 83° to its shortest bond (to Co)", "contact_hyperfine_field_T": null}}}, "structure": {"cell": {"a": 5.708, "b": 4.152, "c": 7.308, "beta": 113.47}, "sites": [["Sc", "2e", 0.1588, 0.25, 0.404], ["Sc", "2e", 0.771, 0.25, 0.9447], ["Co", "2e", 0.1471, 0.25, 0.7986], ["Sb", "2e", 0.5997, 0.25, 0.2782]], "relaxed_in": "r²SCAN", "starting_structure": "a calculated one from the Alexandria database"}, "ground_state": {"method": "r²SCAN", "program": "dft", "energy_above_hull_meV_per_atom": 117, "magnetic_order": "antiferromagnetic"}, "notes_on_the_results": {"notes": ["At Sb the calculation gives a contact hyperfine field of size 10.6 T.", "By Löwdin's projections in the DFT code, Sb's valence shell holds 1.58 s and 4.12 p electrons, of which the p orbital along the axis of Vzz holds 1.33 electrons, and the two across it 1.39 each on average. These counts move charge from anions to cations, so they compare only between sites with like neighbours, and to about 0.03 electron. In our tests an imbalance of under 0.2 electron followed the gradient poorly. In a few test crystals an s electron was worth about −19 mm/s of shift, and a p electron +1.", "The isomer shift is against InSb, from the density at the nucleus by a straight line that is fitted to the measured shifts of 16 sites. How well it ranks similar crystals hasn't been tested.", "The remaining notes are on the crystal's structure and ground state.", "A non-collinear magnetic order, of which none was calculated, is likely to be lower.", "The ground state's bands, in r²SCAN, touch or overlap only slightly, and that functional can close a real gap."]}, "run_times": {"this_property": ["r²SCAN single point with electric field gradients (16 atoms, 594 k-points, spin-polarised): 3.5 min on 16 vCPUs (Intel Xeon).", "r²SCAN single point with electric field gradients on a coarser k-mesh as a check (16 atoms, 288 k-points, spin-polarised): 1.9 min on 16 vCPUs (Intel Xeon).", "r²SCAN single point (16 atoms, 288 k-points, spin-polarised): 2.1 min on 16 vCPUs (Intel Xeon).", "Together these used 2.0 vCPU-hours."]}}